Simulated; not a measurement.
{"formula": "Sr3Ga3Ge2", "space_group": "Cmcm", "property": "optical response and colour of a metal", "method": {"name": "r²SCAN", "program": "dft", "known_error": "In our tests on 21 metals, its reflectance near 633 nm missed the measured one by 4 percentage points in the median, but by 19 to 28 in copper, TiN and AuAl₂, and in an earlier test by 38 in VN."}, "notes": ["The spectrum is that of independent particles, without local fields or spin–orbit coupling. The free electrons' damping isn't calculated, but taken as 0.1 eV. The transitions between bands are smeared by 0.1 eV, and their lifetimes, which would smooth peaks and dips, are left out.", "A reflectance is a flat surface's at normal incidence, and the colour is that of its mirror reflection in daylight. They and ε are means over polarisations. The film is free-standing and has that mean ε, and the sunlight is AM1.5G. The sphere is far smaller than the wavelength, and a value for a range is a mean over photon energy.", "The lowest plasmon is taken as the first energy at which ε₁ rises through zero with an ε₂ under 2, or under 5 if that zero is sharp. The strongest peak of energy loss can lie far higher. Over 8 eV ε₁ often grazes zero, so the plasmon can be many eV wide, and another zero could have counted. Its energy hasn't been tested against measurement."], "structure": {"cell": {"a": 4.238, "b": 12.059, "c": 16.458}, "sites": [["Sr", "4c", 0, 0.042, 0.25], ["Sr", "8f", 0, 0.3412, 0.0926], ["Ga", "4c", 0, 0.7661, 0.25], ["Ga", "8f", 0, 0.0658, 0.0544], ["Ge", "8f", 0, 0.3635, 0.6185]], "relaxed_in": "r²SCAN", "starting_structure": "a calculated one from the Alexandria database"}, "values": {"unscreened_plasma_energy_of_free_electrons_eV": 2.62, "least_unscreened_plasma_energy_over_polarisations_eV": 1.36, "polarisation_of_plasmon_and_onset": "along a", "lowest_plasmon_eV": 12.31, "interband_onset_eV": null, "reflectance_percent": {"450 nm": 48, "550 nm": 47, "633 nm": 48, "650 nm": 47}, "permittivity_at_633_nm": {"ε1": 6.6, "ε2": 18}, "interband_ε2": {"0.5 eV": 13, "0.75 eV": 19, "1 eV": 17, "1.25 eV": 19, "1.5 eV": 16, "2 eV": 18, "3 eV": 13, "5 eV": 5.7}, "colour_CIELAB": {"L*": 74, "a*": 2, "b*": -1, "C*": 2}, "sunlight_absorbed_by_an_opaque_piece_percent": 52, "daylight_through_a_10_nm_film_percent": 27, "width_of_hyperbolic_range_eV": 0.38, "absorption_of_a_small_sphere_in_water_um2_per_um3": {"400 to 700 nm": 15, "700 to 1350 nm": 5.4}, "mean_interband_ε2_from_800_to_2500_nm": 17}, "ground_state": {"method": "r²SCAN", "program": "dft", "energy_above_hull_meV_per_atom": 55, "magnetic_order": "none"}, "notes_on_the_results": {"notes": ["The free electrons' plasma energy is 2.62 eV (3.7 along a, 2.2 along b and 1.4 along c). The plasmon is given for light polarised along a, where the crystal conducts best. That polarisation's ε₁ first rises through zero at 0.85 eV, but with an ε₂ of 9.1 that is too damped to count as a plasmon. The lowest zero that is sharp, or has little loss, is the plasmon at 12.31 eV.", "Up to 8 eV, the mean ε₂ of the transitions between bands has a local peak of 20 at 0.8 eV. For light polarised along a, the ε₂ of the transitions between bands is already over 1 at 0.3 eV, the lowest energy that is looked at, so no onset is given. A clear window, in which it stays under 1 just above the plasmon, is looked for only where the plasmon lies under 5 eV.", "At 633 nm, by axis, ε is 10 + 21i along a, 10 + 13i along b and −0.54 + 20i along c. Depending on the polarisation, it reflects 49% along a, 41% along b and 54% along c, a contrast of 13 points.", "The absorption of a small sphere of it in water has no strong, clear peak between 0.5 and 5 eV, but rises to 86 μm² per μm³ by 5 eV. The sphere's plasmon needs ε₁ near −3.5 and a small ε₂.", "From 0.3 eV, the lowest energy that is looked at, to 0.68 eV the crystal is hyperbolic: ε₁ is negative for one polarisation and positive for another, and in both larger in size than ε₂. The loss matters least at 0.46 eV, where ε is −44 + 19i along a, 2.9 + 19i along b and 33 + 17i along c. Its upper end is set by the negative ε₁, and just beyond it ε is −9.7 + 10i along a."]}, "run_times": {"this_property": ["r²SCAN single point with independent-particle optics (16 atoms, 160 k-points, 40-point k-mesh for the optics, 244 bands, k·p interpolation between the k-points): 58 s on 16 vCPUs (AMD EPYC)."]}}